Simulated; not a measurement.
{"fragment": "AlH2(acac)", "formula": "AlC5H9O2", "abbreviations": {"acac": "acetylacetonate, C5H7O2"}, "face": "RuAl(110)", "about": "Part of a network of reactions for the thermal atomic layer deposition of RuAl on itself. The slab was cut from the crystal at rev-vdW-DF2's lattice (a = 2.993 Å), and is 6.3 Å thick, with its lowest 50% of atoms held and Al and Ru outermost. In rev-vdW-DF2 its surface energy is 42% above that of the lowest face that was tried, (100), at chemical potentials midway between those of the film's equilibria with its two neighbouring solids. In rev-vdW-DF2's tests of this slab with Cl, CO and an adatom, a finer k-mesh than the energies' moved an energy of adsorption by up to 0.007 eV (0.4%), a wider cell (where the site was the same) by 0.01 eV (0.6%), and more held layers by 0.05 eV (2.7%), where the percentages are of those energies' mean size. The clean slab has no moment in rev-vdW-DF2, but r²SCAN+rVV10 has a magnetic state that is 1 meV an atom lower, which isn't used.", "method": "Plane-wave PAW DFT. rev-vdW-DF2 made the structures and vibrations, from starts that learned potentials proposed, and r²SCAN+rVV10, optB88-vdW and RPBE are single points on those structures. optB88-vdW is close kin to rev-vdW-DF2, so their agreement shows little, and RPBE has no dispersion, so it binds large fragments too weakly. A star marks what is adsorbed. Each fragment is alone in its cell on a clean face, where a film that grows is crowded and rough. Energies are electronic, with no zero-point energy unless they say so. The slab is Al32Ru32, with its lowest 32 atoms held, in a cell of 1.01 nm² by 25 Å, with a dipole correction. Its k-mesh is 2×2 shifted for structures and 3×3 for energies, which are extrapolated from a Gaussian smearing of 0.2 eV. Each energy had a search for lower electronic states. rev-vdW-DF2's also tested for a magnet, and the other methods have spin only where it found one. Free molecules and solids were relaxed in rev-vdW-DF2 too, in cells and meshes of their own, and each method has one cutoff for them and the slab. Atoms count as bonded within 1.22 times the sum of their covalent radii plus 0.1 Å, and hollows of different stacking aren't told apart. Wavenumbers are with the slab held still, so by the reduced mass the stretch of a bond to one of its atoms is too low, by up to about half where that atom is much the lighter.", "search": "The learned potential PET-MAD relaxed 112 starts, which were made by docking it at random sites. It then tried 96 changes to the lowest. Another learned potential relaxed 144 more starts. DFT relaxed 5 of the proposed structures.", "known_errors": ["Against 9 binding energies of H, O and small molecules on Ru, Rh and Ir, derived from measurements, the mean absolute error was 0.33 eV (29% of the mean size) in rev-vdW-DF2, 0.49 (43%) in r²SCAN+rVV10, 0.33 (29%) in optB88-vdW and 0.29 (25%) in RPBE. In rev-vdW-DF2, all of them were too strong. RPBE's error is mostly that of NH₃ and two alkanes, which it binds too weakly or not at all. In rev-vdW-DF2, 7 differences between them of over 0.2 eV (0.61 on average) were 25% off, and 100% had the right sign. So rev-vdW-DF2 missed our pass mark (0.2 eV and 25%, with differences under 50% off and 85% right in sign). Trends between faces are barely tested. No measured case had a halogen, a precursor or a large ligand, or was on Mo or a compound.", "In all 26 whole reactions that were checked against tabulated enthalpies (of metal halides, carbonyls and RuO₄), all four methods put the way from the gaseous precursor to the film too far uphill, by a mean 1.6 to 1.9 eV a molecule (47% to 57% of the mean size). Their spread doesn't show this error, and how it's shared among the steps is unknown.", "A random 75 early fragments were searched again, about three times as hard and from another seed. In rev-vdW-DF2 that found a state over 0.1 eV lower (3% of a mean formation energy) in 6 of them, by at most 0.8 eV. The larger ones among them had had about 50 to 65 starts on PET-MAD, where later ones have 112."], "first_starts_that_became_something_else_on_PET-MAD": {"AlH(acac)* + H*": 49, "Al(acac)* + 2 H*": 9, "AlH2(CH3C(O)CC(CH3)O)* + H*": 3, "AlH(CH3C(O)CC(CH3)O)* + 2 H*": 2, "others": 3}, "adsorption_energy_eV": {"reaction": "AlH2(acac)(g) → AlH2(acac)*", "rev-vdW-DF2": -3.76, "r²SCAN+rVV10": -4.24, "optB88-vdW": -3.65, "RPBE": -2.87, "range": "1.37 eV, 38% of their mean size (0.59 eV without RPBE)", "signs": "agree"}, "formation_energy_eV": {"reaction": "Al(solid) + 5 CH4(g) + 2 H2O(g) → AlH2(acac)* + 7.5 H2(g)", "rev-vdW-DF2": 0.47, "r²SCAN+rVV10": 0.68, "optB88-vdW": 0.24, "RPBE": 2.31, "range": "2.07 eV, 224% of their mean size (0.44 eV without RPBE)", "signs": "agree"}, "desorption": {"about": "Whole, by detailed balance with an ideal gas, assuming that every collision sticks with no barrier, on 15 sites a nm². It may react sooner. The adsorbate's atoms vibrate harmonically on a rigid slab, with imaginary modes and those under 50 cm⁻¹ raised to that, which understates the entropy of what is loosely bound.", "°C": [200, 300, 400], "rev-vdW-DF2_zero_point_change_on_adsorbing_eV": 0.01, "free_energy_of_adsorption_at_10_Pa_eV": {"rev-vdW-DF2": [-2.39, -2.11, -1.84], "r²SCAN+rVV10": [-2.87, -2.59, -2.32], "optB88-vdW": [-2.27, -2.0, -1.72], "RPBE": [-1.5, -1.22, -0.95]}, "log10_rate_constant_per_s": {"rev-vdW-DF2": [-21.6, -14.7, -10.0], "r²SCAN+rVV10": [-26.7, -19.0, -13.6], "optB88-vdW": [-20.4, -13.7, -9.1], "RPBE": [-12.1, -6.9, -3.3], "range": [14.6, 12.1, 10.3], "range_without_RPBE": [6.3, 5.3, 4.5]}}, "in_rev-vdW-DF2": {"bonded": "Al to 2 Al and 2 Ru; H to 1 Ru (×2)", "bonds_to_the_slab_Å": {"Al1–Ru(s)": [2.46, 2.49], "Al1–Al(s)": [2.93, 2.94], "H16–Ru(s)": [1.67], "H17–Ru(s)": [1.69]}, "own_bonds_Å": {"C2–C6": 1.5, "Al1–O7": 1.84, "C6–O7": 1.29, "C6–C8": 1.4, "C8–C10": 1.4, "C10–C11": 1.5, "Al1–O15": 1.84, "C10–O15": 1.29, "Al1–H16": 1.99, "Al1–H17": 1.91}, "bader_charge_e": 0.56, "bader_charges_e": {"Al1": 2.23, "C2": 0.02, "C6": 0.74, "O7": -1.3, "C8": -0.05, "C10": 0.74, "C11": 0.02, "O15": -1.3}, "work_function_eV": {"clean": 4.91, "with_it": 3.5}, "d_band_centre_of_the_bonded_atoms_when_clean_eV": -0.83, "largest_move_of_a_slab_atom_Å": 0.15, "wavenumbers_cm-1": "5 21 36 98 99 106 120 157 160 167 256 279 325 346 368 384 410 528 540 605 643 659 690 774 780 934 937 1003 1006 1015 1018 1173 1283 1343 1346 1370 1415 1415 1428 1433 1522 1532 1699 1766 2940 2943 3001 3003 3055 3056 3120", "structure_Å": "Al1 0.00 0.00 2.01; C2 -1.34 2.62 4.84; H3 -1.44 3.42 4.10; H4 -0.91 3.02 5.77; H5 -2.36 2.24 5.03; C6 -0.51 1.52 4.25; O7 -1.03 0.92 3.23; C8 0.75 1.19 4.78; H9 1.11 1.75 5.64; C10 1.52 0.12 4.31; C11 2.81 -0.27 4.96; H12 3.63 -0.10 4.24; H13 3.00 0.30 5.88; H14 2.80 -1.34 5.18; O15 1.18 -0.61 3.29; H16 1.13 1.60 1.69; H17 -1.08 -1.56 1.76; Al(s) -1.71 1.20 -0.04; Al(s) 1.72 -1.23 -0.04; Ru(s) -0.89 -1.28 0.11; Ru(s) 0.91 1.27 0.07"}, "run_times": ["a search for a fragment's poses with the learned potential PET-MAD (81 atoms): 667 s on 16 vCPUs (AMD EPYC).", "relaxations with a learned potential, and not DFT (81 atoms): 30 s on one shared H100.", "rev-vdW-DF2 relaxation of a slab, 6 runs (64 to 81 atoms): 22 to 509 s each on 16 vCPUs (AMD EPYC, Intel Xeon).", "rev-vdW-DF2 single point on a slab, with a search for lower electronic states, 3 runs (64 to 81 atoms): 15 to 615 s each on 16 vCPUs (AMD EPYC, Intel Xeon).", "r²SCAN+rVV10 single point on a slab, with a search for lower electronic states, 2 runs (64 to 81 atoms): 202 to 237 s each on 16 vCPUs (AMD EPYC, Intel Xeon).", "optB88-vdW single point on a slab, with a search for lower electronic states, 2 runs (64 to 81 atoms): 29 to 49 s each on 16 vCPUs (AMD EPYC, Intel Xeon).", "RPBE single point on a slab, with a search for lower electronic states, 2 runs (64 to 81 atoms): 24 to 40 s each on 16 vCPUs (AMD EPYC).", "rev-vdW-DF2 force constants of an adsorbate by finite differences in the DFT code, 3 runs (81 atoms): 352 to 579 s each on 16 vCPUs (AMD EPYC, Intel Xeon)."]}